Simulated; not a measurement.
{"formula": "AcHIBr", "space_group": "R3m", "property": "Bader charges", "method": {"name": "r²SCAN+rVV10, with Bader's analysis of the density", "program": "our DFT code", "known_error": "In our tests on over 100 crystals, our DFT code's and VASP's mean charges of an element differed by 0.01 e in the median, and by about 0.3 e at most, in perchlorates, where our DFT code's match a calculation with all the electrons."}, "notes": ["A Bader charge is not an oxidation state: in a salt it's usually smaller, and in an alloy it also counts how the atoms share the space.", "Our own script averages the atoms' charges, and gives any maximum of the density on a bond between two like atoms of a non-metal or metalloid to those atoms.", "The values leave out spin–orbit coupling.", "The remaining notes are on the crystal's structure and ground state.", "The gap of a halide in r²SCAN+rVV10 is typically 25 to 35% too narrow, by our tests.", "With spin–orbit coupling a gap in r²SCAN+rVV10 is usually too narrow, so it needn't be nearer the real one than the gap without."], "values": {"mean_charges_e": {"Ac": 2.04, "H": -0.67, "I": -0.65, "Br": -0.72}, "mean_basin_volumes_Å3": {"Ac": 24.1, "H": 10.0, "I": 47.0, "Br": 38.7}}, "structure": {"cell": {"a": 4.33, "c": 22.303}, "sites": [["Ac", "3a", 0, 0, 0], ["H", "3a", 0, 0, 0.3344], ["I", "3a", 0, 0, 0.7682], ["Br", "3a", 0, 0, 0.5793]], "relaxed_in": "r²SCAN+rVV10", "starting_structure": "a calculated one from the Alexandria database"}, "ground_state": {"method": "r²SCAN+rVV10", "program": "our DFT code", "energy_above_hull_meV_per_atom": 0, "magnetic_order": "none"}, "run_times": {"this_property": ["Our DFT code, r²SCAN+rVV10 single point with Bader charges (4 atoms, 392 k-points): 21 s on 4 vCPUs (Intel Xeon)."]}}